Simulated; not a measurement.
{"formula": "CeSiO4", "space_group": "I4_1/amd", "property": "Seebeck coefficient against doping and temperature", "of": {"carriers": "electrons"}, "method": {"name": "Boltzmann equation at a constant relaxation time, on HSE06's bands with spin–orbit coupling", "program": "The DFT code and BoltzTraP2 26.3.1", "known_error": "In our only tests with gaps over 1 eV in r²SCAN, on three oxides and TiCoSb, whose gaps reach 2.2 eV, it fell short of all 14 measured coefficients, typically by a third. Our tests had bands that were fitted to HSE06's levels at fewer k-points."}, "notes": ["Each mass is that of one parabolic band with as many electrons and the same conductivity or Seebeck coefficient.", "The values without an axis are for grains of all orientations side by side.", "While one sign of carrier conducts, the coefficient depends on how the relaxation time changes with energy, and not on its length. The second set of values has scattering in proportion to the density of states, which in doped crystals missed measurements by more, nearly always falling short, and sometimes had the wrong sign.", "Doping only moves the Fermi level in the static crystal's bands, which is crude at 10²¹ per cm³. Phonon drag and polarons are left out, and whether the crystal can be so doped or so heated isn't calculated.", "The remaining notes are on the crystal's structure and ground state.", "The gap in r²SCAN is typically 20 to 30% too narrow, by our tests."], "caution": "Some of these results are doubtful; see the notes after them.", "values": {"net_doping_per_cm3": [1e+18, 1e+19, 1e+20, 1e+21], "seebeck_coefficient_microvolt_per_K": {"300 K": [-843, -644, -446, -248], "600 K": [-892, -694, -495, -296], "900 K": [-919, -720, -522, -323]}, "seebeck_coefficient_with_scattering_by_density_of_states_microvolt_per_K": {"300 K": [-800, -602, -404, -207], "600 K": [-868, -670, -471, -273], "900 K": [-903, -704, -506, -307]}, "seebeck_coefficient_by_axis_microvolt_per_K": {"a": {"300 K": [-843, -644, -446, -248], "600 K": [-891, -693, -494, -296], "900 K": [-918, -720, -521, -322]}, "c": {"300 K": [-842, -644, -446, -248], "600 K": [-895, -696, -498, -299], "900 K": [-924, -726, -527, -328]}}, "conductivity_over_relaxation_time_1e18_per_ohm_m_s": {"300 K": [0.0013, 0.013, 0.13, 1.2], "600 K": [0.00066, 0.0066, 0.066, 0.64], "900 K": [0.00042, 0.0042, 0.042, 0.41]}, "conductivity_over_relaxation_time_by_axis_1e18_per_ohm_m_s": {"a": {"300 K": [0.0017, 0.017, 0.16, 1.6], "600 K": [0.00084, 0.0084, 0.084, 0.81], "900 K": [0.00053, 0.0053, 0.053, 0.51]}, "c": {"300 K": [0.00059, 0.0059, 0.059, 0.56], "600 K": [0.00031, 0.0031, 0.03, 0.29], "900 K": [0.0002, 0.002, 0.02, 0.19]}}, "fermi_level_above_the_conduction_band_bottom_eV": {"300 K": [-0.2, -0.15, -0.09, -0.02], "600 K": [-0.47, -0.35, -0.23, -0.11], "900 K": [-0.74, -0.56, -0.38, -0.2]}, "conductivity_mass_in_electron_masses": {"300 K": [22, 22, 22, 23], "600 K": [42, 42, 43, 44], "900 K": [67, 67, 68, 69]}, "seebeck_mass_in_electron_masses": {"300 K": [15, 15, 15, 14], "600 K": [11, 11, 11, 11], "900 K": [9.0, 9.0, 9.0, 8.8]}, "highest_power_factor_over_relaxation_time_1e10_W_per_m_K2_s": {"300 K": 7.6, "600 K": 5.6, "900 K": 4.2}, "doping_at_that_power_factor_per_cm3": {"300 K": 1e+21, "600 K": 1e+21, "900 K": 1e+21}, "seebeck_coefficient_at_that_power_factor_microvolt_per_K": {"300 K": -248, "600 K": -296, "900 K": -323}, "gap_of_these_bands_eV": 3.09}, "structure": {"origin_choice": 2, "cell": {"a": 6.996, "c": 6.234}, "sites": [["Ce", "4a", 0, 0.75, 0.125], ["Si", "4b", 0, 0.25, 0.375], ["O", "16h", 0, 0.0712, 0.2066]], "relaxed_in": "r²SCAN", "starting_structure": "a measured one from the Crystallography Open Database"}, "ground_state": {"method": "r²SCAN", "program": "dft", "energy_above_hull_meV_per_atom": 22, "magnetic_order": "none"}, "notes_on_the_results": {"notes": ["The electrons are so heavy that they may hop rather than move in bands, which the calculation assumes.", "HSE06's levels were calculated at every k-point. A rough fit to them, from r²SCAN's bands, served only to choose the first of those k-points.", "The bands have a gap of 3.09 eV, against a gap of 1.74 eV in r²SCAN with spin–orbit coupling. HSE06 places f bands only roughly, so these results would be unreliable if the narrow f bands of Ce lay near a band edge, which this calculation doesn't tell.", "Within 0.3 eV of their bottom, the conduction bands have minima at the zone-boundary point k = (1, 0, 0) (one valley, shared by 2 bands), at the zone-boundary point k = (0.5, 0.5, 0.5) (one valley, 0.14 eV higher), at the zone-boundary point k = (0.5, 0.5, 0) (one valley, 0.14 eV higher) and at the zone-boundary point k = (0.5, 0.5, 0.5) (2 valleys, 0.26 eV higher). Here k is in the reciprocal axes of the conventional cell. Valleys with a barrier of under 15 meV between them count as one. Where two bands cross, the interpolation can make the crossing look like a valley.", "The electrons are so heavy that their band is probably the f band of Ce, so these values are unreliable.", "The sums count the calculated bands' states within 1.2 eV of the band edges, with BoltzTraP2's limit on the Fermi function's argument (fd._FD_XMAX) set to 60. For the second set, our script finds the mean squared velocity at each energy in bins of 0.005 meV, on up to eight randomly shifted k-meshes.", "BoltzTraP2 interpolated the bands from 230 k-points that symmetry leaves distinct, and misses further points near the edges by about 1 meV. As a check, the sums were repeated with those further points in the interpolation, with other random shifts. That changes the given tables of Seebeck coefficients and conductivities by 1% or less, with a coefficient's size taken as at least 86 μV/K and at most 500.", "The highest power factor is sought among the dopings of 10¹⁷ to 10²¹ per cm³ that give the coefficient the carriers' own sign, and leave the Fermi level within 0.5 eV of the gap. At 300, 600 and 900 K it is still rising at one of those limits."]}, "run_times": {"this_property": ["r²SCAN+SOC single point with band energies, 3 runs (12 atoms, 4×4×4 k-mesh): from 9 s (bands at 36 k-points) to 25 s (bands at 77 k-points) on 16 vCPUs, summing to 55 s.", "r²SCAN+SOC single point with band energies, 2 runs (12 atoms, 4×4×4 k-mesh): 11 s (bands at 6 k-points) and 16 s (bands at 9 k-points) on 4 vCPUs (AMD EPYC).", "Gaussian-process model of a hybrid's correction to the bands, 3 runs: 2 to 3 s each on 4 vCPUs (AMD EPYC), summing to 7 s.", "HSE06+SOC single point with band energies, 4 runs (12 atoms, 3×3×3 k-mesh, light settings): from 91 s (bands at 6 k-points) to 75 min (bands at 264 k-points) on 16 vCPUs, summing to 92 min.", "BoltzTraP2, band interpolation and Boltzmann transport, 2 runs (12 atoms, 22 bands): 42 s (270 irreducible k-points) and 55 s (230 irreducible k-points) on 4 vCPUs (AMD EPYC).", "BoltzTraP2, band interpolation and search for valleys (12 atoms, 22 bands, 230 irreducible k-points): 5 s on 4 vCPUs (AMD EPYC).", "Together these used 25 vCPU-hours."]}}